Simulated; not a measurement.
{"formula": "V2In", "space_group": "I4/mmm", "property": "magnetic ground state among collinear orders", "method": {"name": "r²SCAN", "program": "dft", "known_error": "On metals of V to Ni other than oxides and halides in our tests, it told rightly whether a magnet has a net moment or is an antiferromagnet in 82 of 96, made strong magnets' net moments 14% too large on average, and gave moments to 13 of 22 that have no magnetic order. Its competing phases and elements may have used one too. Put on one zero, their energies agreed within 0.13 meV per atom in nine of ten, but about one magnetic run in fifty ended in another state."}, "notes": ["The moments are spins alone, and a site's is that within a sphere whose radius is about 0.4 of its atom's shortest bond.", "r²SCAN can give a metal moments that are too large, or that the real one lacks, and can choose the wrong order."], "caution": "Some of these results are doubtful; see the notes after them.", "values": {"magnetic_order": "antiferromagnetic", "kind_of_order_is_decided_in_this_method": true, "net_moment_μB_per_formula_unit": 0.0, "site_moments_μB": {"V": [1.38, -1.38]}, "list_of_orders": [{"order": "the ground state's order (spins opposed in all of the V–V pairs at 2.58 Å and all at 3.49 Å)", "energy_meV_per_magnetic_atom": -52}, {"order": "spins opposed in all of the V–V pairs at 2.58 Å and none at 3.49 Å (0.9 μB on V)", "energy_meV_per_magnetic_atom": -9.1}, {"order": "spins opposed in half of the V–V pairs at 2.58 Å and all at 3.49 Å (0.8 μB on V)", "energy_meV_per_magnetic_atom": -7.4}, {"order": "no moments", "energy_meV_per_magnetic_atom": 0}]}, "structure": {"cell": {"a": 3.242, "c": 9.335}, "sites": [["V", "4e", 0, 0, 0.3128], ["In", "2a", 0, 0, 0]], "relaxed_in": "r²SCAN", "starting_structure": "a calculated one from the Alexandria database"}, "ground_state": {"method": "r²SCAN", "program": "dft", "energy_above_hull_meV_per_atom": 22}, "notes_on_the_results": {"notes": ["By their coarse meshes of k-points, the list's energies can be several meV off.", "Spins are opposed in all of the V–V pairs at 2.58 Å and in none at 3.24 Å. The spins form alternating (001) layers, 1.2 to 3.5 Å apart.", "This is the lowest state found from 16 collinear starts. The list's distances and energies, per V, are from rougher runs with fewer k-points, on one structure close to the final one. With the two compared states relaxed and with the full k-points, this state lies 18.9 meV per V below the state without moments."]}}